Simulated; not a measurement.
{"series": "MoO2F2* + B* → MoO2F* + BF* on Mo(110)", "what_changes": "the layer that covers the face", "about": "These values are gathered from the members' own records, and the series may have further members that aren't given here. A pair of members is compared in the methods that have both. The methods disagree on it if two put it in opposite orders, each by more than any stated margin, and it's otherwise too close to tell if one is within that margin. Signs are counted likewise. A percentage is null where the mean size is within the margin. Agreement between methods doesn't show that they're right.", "quantities": [{"quantity": "the top above the reactants, in eV", "methods_and_checks": ["Plane-wave PAW DFT. rev-vdW-DF2 made the structures and vibrations, from starts that learned potentials proposed, and r²SCAN+rVV10, optB88-vdW and RPBE are single points on those structures. optB88-vdW is close kin to rev-vdW-DF2, so their agreement shows little. RPBE has no dispersion, so it binds large fragments too weakly, to the slab and to each other. A star marks what is adsorbed. Energies are electronic, with no zero-point energy unless they say so. PET-MAD ran with D3 dispersion. A covered cell keeps its whole layer, and no barrier to getting through that is counted. Against 15 barriers of small molecules on Ru, Rh, Ir and NiAl, derived from measurements (three are those of functionals that match molecular beams, one of them RPBE), the mean absolute error was 0.41 eV (46% of the mean size) in rev-vdW-DF2, 0.50 (55%) in r²SCAN+rVV10, 0.35 (39%) in optB88-vdW and 0.16 (18%) in RPBE. On average rev-vdW-DF2 put the 7 from the gas 0.56 eV (77%) too low, the 5 splittings on the surface 0.29 eV (31%) too low and the 3 recombinations 0.28 eV (22%) too high. In rev-vdW-DF2, 29 differences between them of over 0.2 eV (0.87 on average) were 58% off, and 86% had the right sign. So rev-vdW-DF2 missed our pass mark (0.2 eV and 25%, with differences under 50% off and 85% right in sign). RPBE met it. Trends between faces are barely tested. No measured case had a halogen, a precursor or a large ligand, or was on Mo or a silicide. That check is of clean faces. Among spectators only two values were checked, water's binding among O on Ru and CO's barrier to burning among O on Rh (with 0.44 of a layer, against the measured 0.5), and the mean absolute error was 0.18 eV (20% of the mean size) in rev-vdW-DF2, 0.33 (37%) in r²SCAN+rVV10, 0.18 (21%) in optB88-vdW and 0.27 (30%) in RPBE. These are too few for a pass."], "members": [{"member": "none", "rev-vdW-DF2": 0.41, "r²SCAN+rVV10": 0.5, "optB88-vdW": 0.44, "RPBE": 0.45}, {"member": "B*, 26 in the cell, or 23.2 a nm²", "note": "Its own record lists doubts.", "rev-vdW-DF2": 1.16, "r²SCAN+rVV10": 1.19, "optB88-vdW": 1.21, "RPBE": 1.23}], "agreement": {"margin": 0.05, "all methods but RPBE": {"on_each_member's_sign": {"agree": 2, "disagree": 0}, "on_each_pair's_order": {"agree": 1, "disagree": 0}}, "all methods": {"on_each_member's_sign": {"agree": 2, "disagree": 0}, "on_each_pair's_order": {"agree": 1, "disagree": 0}}, "r²SCAN+rVV10 against rev-vdW-DF2": {"on_each_member's_sign": {"agree": 2, "disagree": 0}, "on_each_pair's_order": {"agree": 1, "disagree": 0}, "mean_difference": 0.06, "mean_absolute_difference_as_percent_of_the_mean_size": 7.6, "mean_absolute_difference_in_changes_between_members_as_percent_of_their_mean_size": 8.0}, "optB88-vdW against rev-vdW-DF2": {"on_each_member's_sign": {"agree": 2, "disagree": 0}, "on_each_pair's_order": {"agree": 1, "disagree": 0}, "mean_difference": 0.04, "mean_absolute_difference_as_percent_of_the_mean_size": 5.1, "mean_absolute_difference_in_changes_between_members_as_percent_of_their_mean_size": 2.7}, "RPBE against rev-vdW-DF2": {"on_each_member's_sign": {"agree": 2, "disagree": 0}, "on_each_pair's_order": {"agree": 1, "disagree": 0}, "mean_difference": 0.055, "mean_absolute_difference_as_percent_of_the_mean_size": 7.0, "mean_absolute_difference_in_changes_between_members_as_percent_of_their_mean_size": 4.0}}}]}